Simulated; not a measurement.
{"film": "amorphous Ga–Zn oxide (Ga:Zn = 1:2)", "defect": "an oxygen vacancy", "method": "Plane-wave PAW DFT in VASP 6.6.1, with the potentials In_d, Ga_d_GW, Zn, O and H, at 450 eV, in a periodic amorphous cell of about 72 metal atoms, made self-consistent at the one k-point (¼, ¼, ¼). Each run begins with a rough one in PBEsol, which in a charged cell gives a BRMIX warning, as it starts from neutral atoms. Every run is a single point at a structure that r²SCAN relaxed in our DFT code, in a cell that a learned potential had quenched. A defect's structure is a minimum from a search about one site. It needn't be the lowest there, nor its charge the stable one. The cell has one defect for about 100 O, and a uniform background cancels any charge. Its O are matched to the perfect film's by the least movement, which also names any vacant site, and a distance from the defect is from the nearest of that site and its H. The O K edge is the absorption of X-rays by one O's 1s electron, in the dipole approximation, as the mean of three polarisations. The cell is made self-consistent, without spin, with a whole 1s electron or half of one taken from that O and from the cell, in the meta-GGA r²SCAN or LAK. With that density held, the empty levels are found at four special k-points. A line's energy is its level, plus the cost in total energy of the whole hole in the same functional, plus one constant for each method, which puts crystalline ZnO's highest peak at 537.6 eV, the median of seven published spectra, which span 1.1 eV. Lines are Gaussians, 1 eV wide at half height, and there are no vibrations or excitations of a second electron. Everything is for 528 to 548 eV. The edge is where the cross-section first reaches 0.25 Mb, the mean energy is weighted by it, and a peak is a maximum that stands out by 3% of the highest. An initial-state shift is the depth of r²SCAN's 1s level with no hole, less the mean in the perfect cell. For that, the levels of the half of the atoms that lie furthest from the defect are aligned with the perfect cell's. The O is the hydroxyl's, or at a vacancy the one within 4 Å whose level the vacancy changes most, up or down. It's compared with the O at the same site of the perfect film. A film's spectrum would be the mean over all its O. The initial-state shifts aren't corrected for the charged defect's periodic images or background. In, Ga and Zn count as bonded to O within 2.65, 2.35 and 2.5 Å, and to H within 2.45, 2.2 and 2.25, and H to O within 1.3.", "film's_making": "The film is modelled by 7 cubic, periodic and stoichiometric cells of 156 atoms, with no surface and no hydrogen of their own. A learned potential cooled each from a melt, at 30 K/ps from 1,900 to 700 K, at no pressure. Most compositions were cooled more slowly, but those like this one then tend to crystallise. 1 more of this film's cells was dropped for beginning to crystallise. r²SCAN relaxed the cells to zero pressure, though a cube keeps a shear stress of about 1 GPa, and aged them: it put a vacancy (neutral, and +2) or a proton at each O, or a hydride beside each metal atom, relaxed, undid that and relaxed again, and kept any form that was over 0.04 eV lower with no O–O or metal–metal bond. A wider search can still find lower ones. A sputtered or ALD film isn't made so, and its structure may differ.", "known_errors": "At three sites in r²SCAN with a whole hole, a 3×3×3 mesh in place of the four k-points changed the cross-section by 1% on average, and moved the edge and peaks by at most 0.1 eV, though a faint peak can come or go. No larger cell was tried, and no second code has repeated a spectrum.", "lab_check": "Six measured peaks of crystalline β-Ga₂O₃, In₂O₃ and Mg(OH)₂ were compared with our nearest ones. On the scale that we had fixed beforehand, from the highest peaks of ZnO and MgO, r²SCAN's with a whole hole were 1.0 eV off on average, or 30% of the peaks' spacing, which misses our bar of 15%. That matched different peaks of MgO, so after seeing the spectra we set the scale here on ZnO alone. On it the miss is 0.5 eV (15%) with a whole hole in either functional, which is no fresh test. Half a hole does as well on the oxides, but gives no separate first peak in the hydroxide. The heights weren't checked, and we found no measured spectrum of a film like these or of a defect.", "series": "O K edges: oxygen vacancies in amorphous Ga–Zn oxide (Ga:Zn = 1:2)", "cell": {"name": "cell 4, site 120", "atoms_with_no_defect": "Ga24 Zn48 O84", "side_Å": 12.56, "film's_density_g/cm³": 5.14}, "charge": "+2", "metals_about_the_vacant_site_in_the_perfect_film": "Zn4", "atoms_within_4_Å_of_the_defect_or_described_below,_by_their_numbers_in_this_cell,_xyz_in_Å": "the vacant site: 0.00 0.00 0.00; Zn 39: -1.33 -1.83 0.66; Zn 26: -0.08 -1.13 -2.19; O 136: 1.41 -1.83 -1.32; O 92: 2.12 -0.25 1.62; Zn 29: 2.59 -0.86 -0.09; O 78: -1.69 2.09 0.62; O 106: -1.40 -2.11 -1.10; Zn 44: 0.08 2.32 1.64; Zn 64: -2.01 2.04 -1.46; Zn 63: 0.99 -1.54 2.66; O 79: -0.91 -2.02 2.45; O 150: -3.02 -0.88 1.08; O 148: -0.29 2.57 -2.17; O 103: -1.32 -0.06 -3.11; O 130: 1.73 2.86 0.73; Ga 12: -3.16 0.99 1.02; O 96: 3.45 0.52 -1.21; O 114: 0.24 1.62 3.37; O 141: -3.51 0.87 -1.00; Zn 59: 1.02 3.53 -1.23", "O": "atom 79", "is": "the most changed O within 4 Å", "neighbours_(and_how_many_O_each_metal_has)": "Zn at 1.84 Å (3 O), Zn at 1.98 Å (4 O), Zn at 2.00 Å (4 O), Zn at 2.02 Å (4 O)", "from_the_defect_Å": 3.3, "in_the_perfect_film": "Zn at 1.90 Å (4 O), Zn at 1.98 Å (4 O), Zn at 1.98 Å (4 O), Zn at 2.03 Å (4 O)", "moved_from_there_Å": 0.23, "initial-state_shift_in_r²SCAN_eV": 0.64, "of_which_the_change_from_the_perfect_film_eV": 0.41, "absorption_in_the_perfect_film": {"cross-section_in_Mb_at_every_0.5_eV_from_528_eV": {"r²SCAN, whole hole": "0.00 0.00 0.00 0.00 0.00 0.00 0.02 0.07 0.17 0.33 0.54 0.78 0.95 1.09 1.16 1.10 1.03 0.95 0.83 0.75 0.69 0.65 0.57 0.52 0.49 0.44 0.42 0.43 0.45 0.47 0.45 0.40 0.36 0.32 0.33 0.36 0.35 0.32 0.33 0.32 0.30", "r²SCAN, half a hole": "0.00 0.00 0.00 0.00 0.00 0.01 0.05 0.11 0.21 0.34 0.51 0.67 0.81 0.97 1.08 1.14 1.22 1.21 1.10 0.99 0.90 0.82 0.75 0.71 0.63 0.57 0.56 0.56 0.58 0.59 0.56 0.49 0.43 0.41 0.42 0.40 0.37 0.38 0.37 0.34 0.36", "LAK, whole hole": "0.00 0.00 0.00 0.00 0.00 0.01 0.03 0.09 0.19 0.36 0.59 0.81 0.98 1.08 1.13 1.06 0.97 0.87 0.77 0.71 0.66 0.61 0.53 0.50 0.48 0.42 0.40 0.42 0.43 0.46 0.43 0.37 0.34 0.31 0.32 0.35 0.35 0.32 0.32 0.31 0.30"}, "peaks_in_eV_(and_Mb)": {"r²SCAN, whole hole": "535.0 (1.16), 542.6 (0.47), 545.6 (0.36)", "r²SCAN, half a hole": "536.2 (1.24), 542.4 (0.59)", "LAK, whole hole": "534.9 (1.13), 542.5 (0.46), 545.7 (0.36)"}, "edge_eV": {"r²SCAN, whole hole": 532.28, "r²SCAN, half a hole": 532.17, "LAK, whole hole": 532.19}, "mean_energy_eV": {"r²SCAN, whole hole": 538.49, "r²SCAN, half a hole": 538.76, "LAK, whole hole": 538.41}}, "absorption_with_the_defect": {"cross-section_in_Mb_at_every_0.5_eV_from_528_eV": {"r²SCAN, whole hole": "0.00 0.00 0.00 0.00 0.00 0.00 0.05 0.17 0.28 0.45 0.71 0.85 0.83 0.77 0.79 0.93 1.08 1.05 0.85 0.74 0.67 0.62 0.54 0.46 0.45 0.42 0.39 0.37 0.37 0.41 0.46 0.49 0.48 0.51 0.52 0.51 0.50 0.47 0.42 0.38 0.35", "r²SCAN, half a hole": "0.00 0.00 0.00 0.00 0.00 0.01 0.06 0.17 0.32 0.50 0.70 0.81 0.77 0.74 0.83 1.00 1.18 1.17 1.07 0.97 0.93 0.82 0.66 0.61 0.57 0.52 0.47 0.45 0.47 0.50 0.54 0.54 0.56 0.60 0.60 0.61 0.60 0.55 0.48 0.43 0.39", "LAK, whole hole": "0.00 0.00 0.00 0.00 0.00 0.01 0.09 0.22 0.32 0.54 0.72 0.78 0.76 0.75 0.80 0.95 1.06 0.98 0.78 0.68 0.62 0.59 0.51 0.44 0.44 0.41 0.38 0.35 0.36 0.40 0.44 0.46 0.46 0.49 0.50 0.50 0.49 0.46 0.41 0.38 0.35"}, "peaks_in_eV_(and_Mb)": {"r²SCAN, whole hole": "533.6 (0.86), 536.2 (1.10), 544.9 (0.52)", "r²SCAN, half a hole": "533.5 (0.81), 536.2 (1.20), 545.6 (0.61)", "LAK, whole hole": "536.1 (1.07), 545.5 (0.50)"}, "edge_eV": {"r²SCAN, whole hole": 531.88, "r²SCAN, half a hole": 531.79, "LAK, whole hole": 531.68}, "mean_energy_eV": {"r²SCAN, whole hole": 538.87, "r²SCAN, half a hole": 539.07, "LAK, whole hole": 538.78}}, "change_from_the_perfect_film_eV": {"edge": {"r²SCAN, whole hole": -0.4, "r²SCAN, half a hole": -0.38, "LAK, whole hole": -0.52}, "mean energy": {"r²SCAN, whole hole": 0.37, "r²SCAN, half a hole": 0.31, "LAK, whole hole": 0.36}}, "run_times": ["r²SCAN ground state, with core levels and field gradients, in VASP, 2 runs (155 to 156 atoms): 490 to 521 s each on 16 vCPUs (Intel Xeon).", "r²SCAN single point with a core hole, and its absorption at that density, in VASP, 2 runs (155 to 156 atoms): 1,208 to 1,983 s each on 16 vCPUs (AMD EPYC, Intel Xeon).", "r²SCAN single point with half a core hole, and its absorption at that density, in VASP, 2 runs (155 to 156 atoms): 1,816 to 2,700 s each on 16 vCPUs (AMD EPYC).", "LAK single point with a core hole, and its absorption at that density, in VASP, 2 runs (155 to 156 atoms): 1,194 to 1,733 s each on 16 vCPUs (AMD EPYC).", "LAK ground state, with core levels and field gradients, in VASP, 2 runs (155 to 156 atoms): 522 to 581 s each on 16 vCPUs (AMD EPYC, Intel Xeon)."]}